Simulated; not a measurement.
{"title": "The residual resistivity of amorphous Al2Ca", "composition, at.%": {"Al": 66.7, "Ca": 33.3}, "the perfect crystal": "Al2Ca (C15), Fd-3m (227)", "series": ["The residual resistivity of amorphous Ca–Al", "The residual resistivity of Al2Ca (C15) as it loses its order", "The residual resistivity of amorphous aluminides"], "method": "The Kubo–Greenwood formula, summed by our own script on the levels and velocities of plane-wave PAW DFT in VASP 6.6.1, in r²SCAN, PBEsol and LDA, all on structures that PBEsol relaxed at 400 eV on 2×2×2 k-points. Each method has one self-consistent run on each cell, on 8 other inequivalent k-points, at 400 eV, with a Gaussian smearing of 0.1 eV and the PBE PAW datasets Al and Ca_sv. The runs have no spin, and no moments were tried. A periodic cell conducts perfectly by itself, so each one's conductivity, as a mean over directions, was summed with an added scattering rate η of 0.1 to 0.5 eV (a Lorentzian's half width), and fitted to 1/(ρ + aη) + cη. The result is the cells' mean ρ, and the extrapolation is our own. The atoms are at rest, so it leaves out phonons, as well as grain boundaries, surfaces, spin–orbit coupling and localisation beyond the cell.", "structures found by": "Three glasses of 141 atoms in a cube were quenched on the learned potential PET-MAD-XS, which has no spin, with every mass set to 40 u. Each random packing was held at 2400 K for 4 ps, cooled to 720 K at a fixed volume, in 20 ps, and then further at zero pressure. The learned potential PET-MAD relaxed its atoms, and PBEsol then relaxed those and its volume. That is a far faster quench than any real one, and a deposited film may be less dense, differently ordered, partly crystalline or of several phases.", "our tests": "We haven't tested the size of the glass's cell, or the speed of its quench.", "lab check": "This method missed its lab check on glasses. r²SCAN (or PBEsol, for one with moments) was off by a factor of 1.5 on average, where our limit for passing is 1.35, against the measured resistivities of 14 amorphous alloys of transition metals with Si, Al or N. It was too low for 12 of them, and sevenfold too low for the richest in Si. It also put two of Ti with Si in the wrong order, among three pairs that differ only in composition. All were of two elements, only one had N, and none had Cu, Ru, Rh, Ir, B, C, O or two transition metals.", "results": {"r²SCAN": {"the residual resistivity, in µΩ·cm": 188, "the same from each cell alone, µΩ·cm": [206, 177, 182], "the same from η of 0.2 to 0.6 eV, µΩ·cm": 186, "states at the Fermi level, per eV and atom": 0.43, "the perfect crystal's states there": 0.38, "energy over the perfect crystal, eV per atom": 0.204}, "PBEsol": {"the residual resistivity, in µΩ·cm": 164, "the same from each cell alone, µΩ·cm": [176, 155, 161], "the same from η of 0.2 to 0.6 eV, µΩ·cm": 162, "states at the Fermi level, per eV and atom": 0.48, "the perfect crystal's states there": 0.42, "energy over the perfect crystal, eV per atom": 0.204}, "LDA": {"the residual resistivity, in µΩ·cm": 164, "the same from each cell alone, µΩ·cm": [176, 155, 162], "the same from η of 0.2 to 0.6 eV, µΩ·cm": 162, "states at the Fermi level, per eV and atom": 0.49, "the perfect crystal's states there": 0.43, "energy over the perfect crystal, eV per atom": 0.209}}, "the methods' range, as % of their mean": 14, "each element's rough share of the states at the Fermi level within the atoms' spheres, in r²SCAN, %": {"Al": 52, "Ca": 48}, "the relaxed cells, in PBEsol": {"density, g/cm³": 2.24, "the perfect crystal's density, g/cm³": 2.49, "swelling over the perfect crystal with as many atoms, % by volume (unsure by 0.5 points or more)": 11.4, "shortest and typical distance from an atom of the first element to the nearest of the second, Å": {"Ca–Ca": [3.27, 3.53], "Ca–Al": [2.82, 3.06], "Al–Al": [2.53, 2.64]}}, "the first cell": {"vectors, Å": [[14.863, 0.0, 0.0], [0.0, 14.863, 0.0], [0.0, 0.0, 14.863]], "atoms, Å": [["Al", 13.71, 7.87, 12.88], ["Al", 1.21, 10.37, 13.44], ["Al", 13.47, 7.22, 5.0], ["Al", 7.9, 4.4, 13.38], ["Al", 2.53, 10.59, 11.16], ["Al", 11.26, 0.95, 1.34], ["Al", 7.23, 6.75, 7.78], ["Al", 1.84, 4.54, 9.31], ["Al", 6.01, 4.24, 7.72], ["Al", 9.9, 12.16, 10.84], ["Al", 1.0, 10.23, 4.46], ["Al", 3.56, 7.21, 1.29], ["Al", 14.14, 7.1, 8.17], ["Al", 1.3, 11.33, 8.82], ["Al", 13.86, 0.35, 12.85], ["Al", 2.08, 8.11, 12.02], ["Al", 13.96, 4.69, 9.2], ["Al", 8.73, 10.78, 5.49], ["Al", 5.03, 4.46, 12.66], ["Al", 6.6, 11.65, 14.6], ["Al", 11.49, 13.5, 13.05], ["Al", 5.92, 8.9, 9.09], ["Al", 13.46, 0.03, 7.8], ["Al", 2.51, 0.57, 11.66], ["Al", 3.28, 5.32, 3.07], ["Al", 4.59, 8.91, 11.39], ["Al", 11.44, 7.32, 6.53], ["Al", 13.74, 12.44, 8.8], ["Al", 9.87, 9.27, 7.31], ["Al", 9.11, 11.5, 13.28], ["Al", 4.33, 8.77, 6.79], ["Al", 3.63, 2.44, 2.13], ["Al", 7.45, 4.07, 3.35], ["Al", 12.29, 4.15, 11.23], ["Al", 1.0, 2.34, 13.34], ["Al", 1.18, 1.71, 1.19], ["Al", 5.05, 14.53, 11.19], ["Al", 7.93, 4.4, 5.95], ["Al", 8.54, 8.45, 9.55], ["Al", 3.6, 6.03, 10.84], ["Al", 8.67, 7.15, 5.63], ["Al", 11.81, 8.38, 8.92], ["Al", 12.66, 14.5, 10.49], ["Al", 4.5, 14.18, 7.12], ["Al", 12.77, 5.03, 6.9], ["Al", 6.27, 1.7, 2.68], ["Al", 12.69, 6.71, 10.72], ["Al", 6.41, 14.14, 9.0], ["Al", 6.92, 9.09, 6.42], ["Al", 1.11, 14.18, 2.65], ["Al", 11.42, 11.31, 14.6], ["Al", 13.49, 10.54, 13.25], ["Al", 6.97, 11.77, 2.42], ["Al", 1.46, 14.68, 14.01], ["Al", 13.58, 3.71, 13.54], ["Al", 4.22, 6.87, 13.44], ["Al", 3.31, 4.0, 7.26], ["Al", 13.53, 1.63, 0.28], ["Al", 9.49, 11.98, 3.39], ["Al", 2.44, 12.02, 3.21], ["Al", 9.05, 14.24, 12.32], ["Al", 4.52, 6.39, 8.22], ["Al", 9.55, 3.83, 11.17], ["Al", 9.07, 13.62, 5.65], ["Al", 9.76, 2.64, 6.65], ["Al", 8.2, 6.65, 0.07], ["Al", 11.38, 13.94, 3.38], ["Al", 9.23, 4.41, 1.34], ["Al", 6.66, 14.2, 13.42], ["Al", 14.0, 12.51, 3.61], ["Al", 1.92, 12.39, 0.47], ["Al", 6.08, 14.29, 1.13], ["Al", 3.34, 14.58, 1.07], ["Al", 8.29, 3.11, 8.81], ["Al", 1.92, 1.48, 4.14], ["Al", 13.87, 4.66, 4.5], ["Al", 13.44, 9.68, 3.78], ["Al", 11.43, 10.99, 8.9], ["Al", 1.1, 3.77, 3.18], ["Al", 10.41, 6.73, 1.61], ["Al", 2.81, 3.35, 11.66], ["Al", 11.39, 0.36, 6.05], ["Al", 3.06, 1.32, 6.53], ["Al", 2.46, 10.57, 6.56], ["Al", 1.34, 7.73, 14.5], ["Al", 12.15, 2.84, 5.51], ["Al", 7.52, 14.19, 3.53], ["Al", 14.13, 6.08, 14.75], ["Al", 11.86, 11.34, 2.37], ["Al", 7.24, 9.28, 3.67], ["Al", 6.18, 8.11, 1.32], ["Al", 4.45, 12.13, 1.52], ["Al", 12.49, 11.86, 11.19], ["Al", 8.08, 6.73, 2.84], ["Ca", 3.98, 9.71, 14.46], ["Ca", 5.74, 11.79, 5.42], ["Ca", 3.86, 12.8, 13.18], ["Ca", 10.6, 8.81, 3.96], ["Ca", 8.19, 1.72, 0.25], ["Ca", 10.58, 5.2, 4.44], ["Ca", 0.55, 5.54, 11.86], ["Ca", 0.52, 10.17, 1.5], ["Ca", 10.98, 5.8, 13.5], ["Ca", 6.87, 5.81, 10.56], ["Ca", 1.74, 6.43, 5.95], ["Ca", 13.69, 1.16, 3.52], ["Ca", 4.38, 1.7, 13.95], ["Ca", 4.33, 11.63, 8.9], ["Ca", 0.54, 6.91, 2.66], ["Ca", 10.84, 9.22, 11.85], ["Ca", 1.16, 13.46, 5.79], ["Ca", 11.73, 12.07, 5.92], ["Ca", 2.22, 4.61, 0.09], ["Ca", 10.14, 5.71, 8.71], ["Ca", 6.98, 1.07, 6.34], ["Ca", 8.98, 9.67, 0.98], ["Ca", 6.75, 11.77, 11.39], ["Ca", 1.73, 14.44, 8.86], ["Ca", 9.57, 1.77, 3.72], ["Ca", 14.05, 9.76, 6.89], ["Ca", 11.78, 2.42, 8.83], ["Ca", 12.56, 8.58, 0.79], ["Ca", 4.71, 3.24, 4.8], ["Ca", 7.25, 8.66, 12.86], ["Ca", 7.23, 1.85, 11.48], ["Ca", 5.73, 4.79, 0.97], ["Ca", 2.27, 8.23, 9.01], ["Ca", 14.81, 2.08, 10.48], ["Ca", 11.08, 1.78, 13.0], ["Ca", 9.65, 14.67, 8.84], ["Ca", 5.66, 6.5, 4.88], ["Ca", 3.95, 9.38, 3.55], ["Ca", 13.63, 13.38, 0.54], ["Ca", 14.27, 9.5, 10.42], ["Ca", 9.34, 13.44, 0.73], ["Ca", 4.31, 14.47, 3.93], ["Ca", 4.43, 1.99, 9.29], ["Ca", 8.11, 11.51, 8.29], ["Ca", 12.49, 4.15, 1.7], ["Ca", 0.49, 12.84, 11.7], ["Ca", 0.33, 2.76, 6.75]]}, "run_times": ["melting and quenching, on the learned potential PET-MAD-XS, 3 runs (141 atoms): 660 to 903 s each on 4 vCPUs (AMD EPYC, Intel Xeon).", "relaxations with the learned potential PET-MAD, and not DFT, 4 runs (141 to 204 atoms): 18 to 26 s each on 4 vCPUs (Intel Xeon).", "PBEsol relaxation, in VASP, 7 runs (141 to 204 atoms): 267 to 1,880 s each on 32 vCPUs (AMD EPYC, Intel Xeon).", "r²SCAN single point with optical matrix elements, in VASP, 6 runs (141 to 204 atoms): 1,336 to 3,102 s each on 32 vCPUs (AMD EPYC, Intel Xeon).", "PBEsol single point with optical matrix elements, in VASP, 6 runs (141 to 204 atoms): 593 to 2,135 s each on 32 vCPUs (AMD EPYC).", "LDA single point with optical matrix elements, in VASP, 6 runs (141 to 204 atoms): 552 to 2,556 s each on 32 vCPUs (AMD EPYC)."]}